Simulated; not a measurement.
{"formula": "HfZr3Mo8", "space_group": "R3m", "property": "optical response and colour of a metal", "method": {"name": "r²SCAN", "program": "dft", "known_error": "In our tests on 21 metals, its reflectance near 633 nm missed the measured one by 4 percentage points in the median, but by 19 to 28 in copper, TiN and AuAl₂, and in an earlier test by 38 in VN."}, "notes": ["The spectrum is that of independent particles, without local fields or spin–orbit coupling. The free electrons' damping isn't calculated, but taken as 0.1 eV. The transitions between bands are smeared by 0.1 eV, and their lifetimes, which would smooth peaks and dips, are left out.", "A reflectance is a flat surface's at normal incidence, and the colour is that of its mirror reflection in daylight. They and ε are means over polarisations. The film is free-standing and has that mean ε, and the sunlight is AM1.5G. The sphere is far smaller than the wavelength, and a value for a range is a mean over photon energy.", "The lowest plasmon is taken as the first energy at which ε₁ rises through zero with an ε₂ under 2, or under 5 if that zero is sharp. The strongest peak of energy loss can lie far higher. Over 8 eV ε₁ often grazes zero, so the plasmon can be many eV wide, and another zero could have counted. Its energy hasn't been tested against measurement."], "values": {"unscreened_plasma_energy_of_free_electrons_eV": 5.02, "least_unscreened_plasma_energy_over_polarisations_eV": 4.92, "polarisation_of_plasmon_and_onset": "none, as they are those of the mean ε", "lowest_plasmon_eV": 10.44, "interband_onset_eV": null, "reflectance_percent": {"450 nm": 62, "550 nm": 65, "633 nm": 64, "650 nm": 64}, "permittivity_at_633_nm": {"ε1": 0.94, "ε2": 41}, "interband_ε2": {"0.5 eV": 30, "0.75 eV": 25, "1 eV": 42, "1.25 eV": 44, "1.5 eV": 50, "2 eV": 40, "3 eV": 22, "5 eV": 13}, "colour_CIELAB": {"L*": 84, "a*": -1, "b*": 1, "C*": 2}, "sunlight_absorbed_by_an_opaque_piece_percent": 36, "daylight_through_a_10_nm_film_percent": 11, "width_of_hyperbolic_range_eV": 0.0, "absorption_of_a_small_sphere_in_water_um2_per_um3": {"400 to 700 nm": 8.8, "700 to 1350 nm": 2.7}, "mean_interband_ε2_from_800_to_2500_nm": 38}, "structure": {"cell": {"a": 5.362, "c": 26.289}, "sites": [["Hf", "3a", 0, 0, 0], ["Zr", "3a", 0, 0, 0.1247], ["Zr", "3a", 0, 0, 0.4999], ["Zr", "3a", 0, 0, 0.6252], ["Mo", "3a", 0, 0, 0.3124], ["Mo", "3a", 0, 0, 0.8125], ["Mo", "9b", 0.1665, 0.8335, 0.8961], ["Mo", "9b", 0.1668, 0.8332, 0.3955]], "relaxed_in": "r²SCAN", "starting_structure": "a guess, made by putting other elements into another crystal's structure, and relaxing or resizing it with learned potentials"}, "ground_state": {"method": "r²SCAN", "program": "dft", "energy_above_hull_meV_per_atom": 0, "magnetic_order": "none"}, "notes_on_the_results": {"notes": ["The free electrons' plasma energy is 5.02 eV (5.1 across c and 4.9 along c). The mean ε₁ first rises through zero at 0.73 eV, but with an ε₂ of 31 that is too damped to count as a plasmon. The lowest zero that is sharp, or has little loss, is the plasmon at 10.44 eV.", "Up to 8 eV, the mean ε₂ of the transitions between bands has local peaks of 51 at 1.5 eV and 15 at 5.3 eV. It is already over 1 at 0.3 eV, the lowest energy that is looked at, so no onset is given. A clear window, in which it stays under 1 just above the plasmon, is looked for only where the plasmon lies under 5 eV.", "Between 0.5 and 5 eV, a small sphere of it in water absorbs with its most prominent peak at 4.49 eV, where its cross-section for each volume is 46 μm² per μm³ and ε is −2.9 + 10i. The sphere's plasmon needs ε₁ near −3.5 and a small ε₂."]}, "run_times": {"this_property": ["r²SCAN single point with independent-particle optics (12 atoms, 256 k-points, 213 bands, k·p interpolation between the k-points): 4.6 min on 4 vCPUs (AMD EPYC)."]}}